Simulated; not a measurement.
{"formula": "ScPd2Zn2", "space_group": "C2/m", "property": "surface energy and work function", "of": {"face": "(1 0 0)", "terminations": ["Sc, with Pd at 0.85 Å beneath it as cut", "Pd, with 2 Zn at 0.94 Å beneath it as cut"]}, "method": {"name": "r²SCAN on a slab", "program": "dft", "known_error": "In our r²SCAN tests, work functions were 0.2 eV too low on average and up to 0.7 (37 faces of 16 crystals), and five elements' mean surface energies within 21% of measurement; compounds' are untested."}, "notes": ["The surface stress is rough: in our test on one face of a metal, it went from 0.8 to 1.9 N/m with the mesh and the thickness.", "The cut breaks 18.1 Sc–Zn (3.01 to 3.08 Å), 13.6 Sc–Pd (2.73 to 2.76 Å), 9.0 Pd–Zn (2.67 Å) and 4.5 Pd–Pd (2.81 Å) bonds per nm², for the two new faces together.", "The slab's two sides differ, so its energy and stress are their means, and any pair of numbers is in the order of the terminations.", "The slab is bare and stoichiometric. A learned potential (PET-OMat) chose its cut and starting positions, from which r²SCAN relaxed it, with its middle held. A reconstruction may have been missed, and no other thickness was tried."], "values": {"mean_surface_energy_J_per_m2": 1.4, "work_function_eV": [2.75, 4.3], "mean_tensile_surface_stress_averaged_over_directions_N_per_m": 1.0, "outer_atoms_move_out_from_slab_middle_A": [{"Sc": -0.16}, {"Pd": -0.25}]}, "structure": {"cell": {"a": 7.696, "b": 4.505, "c": 4.912, "beta": 111.54}, "sites": [["Sc", "2a", 0, 0, 0], ["Pd", "4i", 0.3807, 0, 0.204], ["Zn", "4i", 0.2483, 0, 0.6372]], "relaxed_in": "r²SCAN", "starting_structure": "a calculated one from the Alexandria database", "slab": {"atoms": 20, "thickness_A": 14.3, "surface_cell": {"a": 4.51, "b": 4.91, "gamma": 90.0}}}, "ground_state": {"method": "r²SCAN", "program": "dft", "energy_above_hull_meV_per_atom": 34, "magnetic_order": "none"}, "notes_on_the_results": {"notes": ["Another cut of this face gives 1.42 J/m²."]}, "run_times": {"this_property": ["The learned potential PET-OMat, first guess at the structure, which DFT may not use (5 atoms): 13 s on 4 vCPUs (AMD EPYC).", "The learned potential PET-OMat, screening and relaxations of candidate slabs, 4 runs (at most 112 atoms): from 32 s (1 face) to 2.4 min (13 faces) on 16 vCPUs (AMD EPYC), summing to 4.2 min.", "r²SCAN relaxation in a fixed cell, 5 runs (cell with vacuum): from 33 s (15 atoms, 81 k-points, 6 steps) to 2.2 min (40 atoms, 32 k-points, 4 steps) on 16 vCPUs (Intel Xeon), summing to 7.8 min.", "r²SCAN single point, 10 runs: from 17 s (5 atoms, 2,535 k-points) to 4.0 min (40 atoms, 77 k-points, cell with vacuum) on 16 vCPUs, summing to 11 min.", "Together these used 6.2 vCPU-hours.", "These runs were for 5 cuts of its faces together."]}}